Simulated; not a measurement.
{"formula": "Y2FeZnC", "space_group": "P4/mmm", "property": "relaxed structure and formation energy", "method": {"name": "r²SCAN", "program": "dft", "known_error": "On magnetic metals in our tests, it missed measured formation enthalpies by 0.08 eV per atom and volumes by 2% on average. Its competing phases and elements may have used any of our builds. Put on one zero, their energies agreed within 0.13 meV per atom in nine of ten, but about one magnetic run in fifty ended in another state."}, "notes": ["A learned potential took the relaxation's first steps, and DFT finished it. No distortion of lower symmetry was looked for, except any that an order of spins or orbitals brings, so the crystal may be unstable against one.", "The hull is built from a list of measured and predicted phases of these elements, in the same method. Most of those were relaxed by a learned potential and then loosely by DFT, which in a few left the potential's cell as it was.", "In our tests the cohesive energies of 22 transition metals missed by 0.4 eV per atom on average, and a compound carries its elements' errors in proportion.", "The states at the Fermi level are averaged over about 0.1 eV.", "Our list of phases has no other structure of this formula, so none was compared.", "r²SCAN puts the magnetic metals Cr, Fe and Co too low in energy beside many of their compounds, so one that has been made can seem unstable, most of all where that element is among its competing phases. In our tests, the formation energies of CoSb, Co₂P, Zr₂Co, HfCo₂, FeGe, FeSi and Cr₃Si lay about 0.1 to 0.2 eV per atom above measured ones, but those of Pt's alloys with Cr or Fe (CrPt₃, FePt, FePt₃ and Fe₃Pt) lay about as far below.", "r²SCAN can give a metal moments that are too large, or that the real one lacks, and can choose the wrong order."], "values": {"formation_energy_eV_per_atom": -0.355, "energy_above_hull_meV_per_atom": 0, "cohesive_energy_eV_per_atom": 4.75, "band_gap_eV": 0.0, "states_at_fermi_level_per_eV_per_atom": 0.58, "unenhanced_sommerfeld_coefficient_mJ_per_K2_per_mol_of_atoms": 1.37, "density_g_per_cm3": 5.62, "volume_Å3_per_atom": 18.38, "magnetic_order": "antiferromagnetic", "kind_of_order_is_decided_in_this_method": true, "net_moment_μB_per_formula_unit": 0.0, "dimensions_of_bonding": 3, "is_polar": false, "nearest_neighbours_Å": {"Fe–C": 1.86, "Y–C": 2.48, "Y–Zn": 3.1}, "neighbours": {"Y": "2 C at 2.48 Å (180° apart), 4 Fe at 3.10 Å, 4 Zn at 3.10 Å and 4 Y at 3.51 Å", "Fe": "2 C at 1.86 Å (180° apart) and 8 Y at 3.10 Å", "Zn": "8 Y at 3.10 Å", "C": "2 Fe at 1.86 Å (180° apart) and 4 Y at 2.48 Å [CFe₂Y₄ octahedron]"}, "shortest_distances_of_other_pairs_Å": {"Fe–Zn": 3.51, "Fe–Fe": 3.72, "Zn–Zn": 3.72}, "lowest_mixture_of_other_formulas": [{"formula": "Y2C", "space_group": "R-3m", "share_of_atoms": 0.35, "formation_energy_eV_per_atom": -0.418, "structure_is_from": "the Materials Project"}, {"formula": "YZn2", "space_group": "Imma", "share_of_atoms": 0.3, "formation_energy_eV_per_atom": -0.453, "structure_is_by_analogy": true}, {"formula": "Y12Fe5C15", "space_group": "P-62m", "share_of_atoms": 0.178, "formation_energy_eV_per_atom": -0.403, "structure_is_from": "Alexandria"}, {"formula": "Fe", "share_of_atoms": 0.172}], "energy_above_that_mixture_meV_per_atom": -1}, "structure": {"cell": {"a": 4.969, "c": 3.722}, "sites": [["Y", "2e", 0, 0.5, 0.5], ["Fe", "1a", 0, 0, 0], ["Zn", "1c", 0.5, 0.5, 0], ["C", "1b", 0, 0, 0.5]], "relaxed_in": "r²SCAN", "before_relaxation": {"source": "a calculated one from the Alexandria database", "space_group": "P4/mmm", "cell": {"a": 4.97, "c": 3.673}, "sites": [["Y", "2e", 0, 0.5, 0.5], ["Fe", "1a", 0, 0, 0], ["Zn", "1c", 0.5, 0.5, 0], ["C", "1b", 0, 0, 0.5]]}}, "notes_on_the_results": {"notes": ["The formation energy is relative to hcp Y (ferromagnetic in r²SCAN, unlike the real metal; the moments lower that metal by about 40 meV per Y atom), ferromagnetic bcc Fe, hcp Zn and graphite."]}, "run_times": {"relaxation_and_ground_state": ["The learned potential PET-OMat, first guess at the structure, which DFT may not use (5 atoms): 8 s on 4 vCPUs (AMD EPYC).", "r²SCAN single point, 24 runs: from 7 s (5 atoms, 448 k-points, light settings) to 31 s (10 atoms, 224 k-points, spin-polarised, light settings) on 4 vCPUs (AMD EPYC), summing to 7.3 min.", "r²SCAN single point, 7 runs (spin-polarised): from 12 s (10 atoms, 512 k-points) to 40 s (20 atoms, 256 k-points) on 16 vCPUs (AMD EPYC), summing to 2.4 min.", "r²SCAN relaxation, 3 runs (5 atoms, spin-polarised): from 17 s (432 k-points, 5 steps) to 32 s (350 k-points, 7 steps) on 4 vCPUs (AMD EPYC), summing to 73 s.", "r²SCAN relaxation, 2 runs (spin-polarised): 11 s (10 atoms, 216 k-points, 5 steps) and 42 s (20 atoms, 120 k-points, 6 steps) on 16 vCPUs (AMD EPYC).", "r²SCAN single point with band energies (10 atoms, 512 k-points, bands at 144 k-points, spin-polarised): 19 s on 16 vCPUs (AMD EPYC).", "Together these used 92 vCPU-minutes."]}}